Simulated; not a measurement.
{"formula": "Sr2SnBi2", "space_group": "P4/mbm", "property": "Bader charges", "method": {"name": "r²SCAN+rVV10, with Bader's analysis of the density", "program": "our DFT code", "known_error": "In our tests on over 100 crystals, our DFT code's and VASP's mean charges of an element differed by 0.01 e in the median, and by about 0.3 e at most, in perchlorates, where our DFT code's match a calculation with all the electrons."}, "notes": ["A Bader charge is not an oxidation state: in a salt it's usually smaller, and in an alloy it also counts how the atoms share the space.", "Our own script averages the atoms' charges, and gives any maximum of the density on a bond between two like atoms of a non-metal or metalloid to those atoms.", "Electrons between the atoms, as in an electride, count as an atom's unless the density has a maximum there.", "The values leave out spin–orbit coupling."], "structure": {"cell": {"a": 8.453, "c": 4.784}, "sites": [["Sr", "4g", 0.1731, 0.6731, 0], ["Sn", "2b", 0, 0, 0.5], ["Bi", "4h", 0.3685, 0.8685, 0.5]], "relaxed_in": "r²SCAN+rVV10", "starting_structure": "a calculated one from the Alexandria database"}, "values": {"mean_charges_e": {"Sr": 1.37, "Sn": -0.54, "Bi": -1.1}, "mean_basin_volumes_Å3": {"Sr": 21.6, "Sn": 42.3, "Bi": 42.8}}, "ground_state": {"method": "r²SCAN+rVV10", "program": "our DFT code", "energy_above_hull_meV_per_atom": 86, "magnetic_order": "none"}, "notes_on_the_results": {"notes": ["The remaining notes are on the crystal's structure and ground state.", "Another structure of this formula, one from Alexandria in space group Immm, lies 47 meV per atom below the crystal."]}, "run_times": {"this_property": ["Our DFT code, r²SCAN+rVV10 single point with Bader charges (10 atoms, 252 k-points): 45 s on 4 vCPUs (Intel Xeon)."]}}